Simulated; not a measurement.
{"formula": "DyFeC2", "space_group": "Amm2", "property": "relaxed structure and formation energy", "method": {"name": "r²SCAN", "program": "our DFT code", "known_error": "On magnetic metals in our tests, it missed measured formation enthalpies by 0.08 eV per atom and volumes by 2% on average. Its competing phases and elements may have used any of our builds. Put on one zero, their energies agreed within 0.13 meV per atom in nine of ten, but about one magnetic run in fifty ended in another state."}, "notes": ["A learned potential took the relaxation's first steps, and DFT finished it. No distortion of lower symmetry was looked for, except any that an order of spins or orbitals brings, so the crystal may be unstable against one.", "The hull is built from a list of measured and predicted phases of these elements, in the same method. Most of those were relaxed by a learned potential and then loosely by DFT, which in a few left the potential's cell as it was.", "Our list of phases has no other structure of this formula, so none was compared.", "Dy is calculated as trivalent, with its 4f electrons held in the core, so their moment and levels are left out. Its PAW file is pslibrary's, regenerated with an added f projector that was set by agreement with VASP.", "Holding 4f in the core leaves false steps in formation energy from one lanthanide to the next. The energy above the hull mostly cancels these steps. r²SCAN puts the magnetic metals Cr, Fe and Co too low in energy beside many of their compounds, so one that has been made can seem unstable, most of all where that element is among its competing phases. In our tests, the formation energies of CoSb, Co₂P, Zr₂Co, HfCo₂, FeGe, FeSi and Cr₃Si lay about 0.1 to 0.2 eV per atom above measured ones, but those of Pt's alloys with Cr or Fe (CrPt₃, FePt, FePt₃ and Fe₃Pt) lay about as far below. A frozen 4f shell overstates the lanthanides' contraction.", "r²SCAN can give a metal moments that are too large, or that the real one lacks, and can choose the wrong order."], "caution": "Some of these results are doubtful; see the notes after them.", "values": {"formation_energy_eV_per_atom": -0.302, "energy_above_hull_meV_per_atom": 20, "band_gap_eV": 0.0, "states_at_fermi_level_per_eV_per_atom": 0.14, "unenhanced_sommerfeld_coefficient_mJ_per_K2_per_mol_of_atoms": 0.34, "density_g_per_cm3": 8.16, "volume_Å3_per_atom": 12.34, "magnetic_order_without_4f_moments": "antiferromagnetic", "kind_of_order_is_decided_in_this_method": true, "net_moment_without_4f_moments_μB_per_formula_unit": 0.0, "dimensions_of_bonding": 3, "is_polar": true, "nearest_neighbours_Å": {"C–C": 1.41, "Fe–C": 1.91, "Dy–C": 2.59}, "neighbours": {"Dy": "8 C (4 at 2.59 and 4 at 2.73 Å) and 6 Fe (4 at 2.97 and 2 at 3.03 Å)", "Fe": "4 C (2 at 1.91 and 2 at 1.96 Å) and 6 Dy (4 at 2.97 and 2 at 3.03 Å)", "C": "1 C at 1.41 Å, 2 Fe at 1.91 and 1.96 Å and 4 Dy (2 at 2.59 and 2 at 2.73 Å)"}, "shortest_distances_of_other_pairs_Å": {"Dy–Dy": 3.71, "Fe–Fe": 3.71}, "lowest_mixture_of_other_formulas": [{"formula": "Dy2FeC4", "space_group": "Ibam", "share_of_atoms": 0.875, "formation_energy_eV_per_atom": -0.368, "structure_is_from": "the Materials Project"}, {"formula": "Fe", "share_of_atoms": 0.125}], "energy_above_that_mixture_meV_per_atom": 20}, "structure": {"cell": {"a": 3.71, "b": 4.517, "c": 5.89}, "sites": [["Dy", "2a", 0, 0, 0], ["Fe", "2b", 0.5, 0, 0.406], ["C", "4e", 0.5, 0.1562, 0.7165]], "relaxed_in": "r²SCAN", "before_relaxation": {"source": "a calculated one from the Materials Project", "space_group": "Amm2", "cell": {"a": 3.612, "b": 4.526, "c": 5.964}, "sites": [["Dy", "2a", 0, 0, 0], ["Fe", "2b", 0.5, 0, 0.4002], ["C", "4e", 0.5, 0.1555, 0.7091]]}}, "notes_on_the_results": {"notes": ["The states at the Fermi level are averaged over about 0.1 eV. Its bands overlap so little that this average may be what gives it most of them, so they and the Sommerfeld coefficient are only rough.", "Through its 8 C, Dy shares faces with 2 Dy, edges with 4 Dy and 8 Fe, and corners with 8 Dy. Through its 4 C, Fe shares edges with 8 Dy, and corners with 4 Fe (Fe–C–Fe 147°).", "The formation energy is relative to hcp Dy (taken without spin, though weak 5d moments would lower that metal by about 20 meV per atom in r²SCAN with 4f frozen), ferromagnetic bcc Fe and graphite.", "The relaxed crystal is itself among the listed phases, one from the Materials Project, and the Materials Project or the COD lists a sample in its space group.", "In its magnetic order, a distortion strains the crystal by up to 1.0% and shifts atoms by up to 0.02 Å, which is averaged out in the structure that is given.", "It has no gap, as the valence and conduction bands overlap, by at least 0.12 eV."]}, "run_times": {"relaxation_and_ground_state": ["The learned potential PET-OMat, first guess at the structure, which DFT may not use (4 atoms): 9 s on 4 vCPUs (AMD EPYC).", "Our DFT code, r²SCAN single point, 11 runs: from 6 s (4 atoms, 180 k-points, spin-polarised) to 20 s (8 atoms, 576 k-points, spin-polarised, light settings) on 4 vCPUs (AMD EPYC), summing to 2.6 min.", "Our DFT code, r²SCAN single point, 10 runs (spin-polarised): from 11 s (8 atoms, 576 k-points, light settings) to 48 s (16 atoms, 1,152 k-points) on 16 vCPUs (AMD EPYC), summing to 3.4 min.", "Our DFT code, r²SCAN relaxation, 5 runs (spin-polarised): from 11 s (4 atoms, 800 k-points, 7 steps) to 32 s (16 atoms, 192 k-points, 7 steps) on 16 vCPUs (AMD EPYC), summing to 99 s.", "Our DFT code, r²SCAN single point with band energies, 5 runs (8 atoms, 2,304 k-points, spin-polarised): from 45 s (bands at 34 k-points) to 75 s (bands at 1,059 k-points) on 16 vCPUs (AMD EPYC), summing to 4.8 min.", "Together these used 2.8 vCPU-hours."]}}